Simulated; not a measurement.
{"formula": "Pd4PtZn3", "space_group": "Pmmm", "property": "electric field gradients and quadrupole couplings", "method": {"name": "r²SCAN", "program": "our DFT code", "known_error": "These runs use's own PAW data, which differ from the ground state's."}, "notes": ["The gradients are for atoms at rest. Vzz is the tensor's principal value of largest size. A coupling is the size of eQVzz/h, for the isotope's tabulated quadrupole moment Q (Stone, IAEA, INDC(NDS)-0833, 2021). A site's number counts its element's sites in the structure's order.", "Spin–orbit coupling is left out, which can move the gradients at and beside Pt. In our tests it moved some heavy elements' by next to nothing, and Bi's in Bi₂Se₃ by over half.", "We haven't compared a gradient at Pt with measurement, so the known error doesn't cover it."], "caution": "Some of these results are doubtful; see the notes after them.", "structure": {"cell": {"a": 3.444, "b": 4.085, "c": 8.169}, "sites": [["Pd", "1a", 0, 0, 0], ["Pd", "1c", 0, 0, 0.5], ["Pd", "2r", 0, 0.5, 0.2631], ["Pt", "1f", 0.5, 0.5, 0], ["Zn", "1h", 0.5, 0.5, 0.5], ["Zn", "2s", 0.5, 0, 0.241]], "relaxed_in": "r²SCAN", "starting_structure": "a calculated one from the Alexandria database"}, "values": {"sites": {"Pd1": {"Vzz_1e21_V_per_m2": -3.58, "asymmetry": 0.51, "isotope": "105Pd", "quadrupole_coupling_size_MHz": 57.2, "highest_NQR_line_MHz": 16.4}, "Pd2": {"Vzz_1e21_V_per_m2": 8.46, "asymmetry": 0.01, "isotope": "105Pd", "quadrupole_coupling_size_MHz": 135, "highest_NQR_line_MHz": 40.5}, "Pd3": {"Vzz_1e21_V_per_m2": -3.83, "asymmetry": 0.49, "isotope": "105Pd", "quadrupole_coupling_size_MHz": 61.1, "highest_NQR_line_MHz": 17.6}, "Pt": {"Vzz_1e21_V_per_m2": -3.67, "asymmetry": 0.92, "Vzz_axis": "along c"}, "Zn1": {"Vzz_1e21_V_per_m2": 3.15, "asymmetry": 0.8, "isotope": "67Zn", "quadrupole_coupling_size_MHz": 9.29, "highest_NQR_line_MHz": 2.54}, "Zn2": {"Vzz_1e21_V_per_m2": -0.35, "asymmetry": 0.78, "isotope": "67Zn", "quadrupole_coupling_size_MHz": 1.03, "highest_NQR_line_MHz": 0.281}}}, "ground_state": {"method": "r²SCAN", "program": "our DFT code", "energy_above_hull_meV_per_atom": 53, "magnetic_order": "none"}, "notes_on_the_results": {"notes": ["By Löwdin's projections in our DFT code, Pt's d orbitals hold 9.22 electrons, and dxy + dx²−y² − (dxz + dyz)/2 − dz² is −0.11, with z along the axis of Vzz. These counts move charge from anions to cations, so they compare only between sites with like neighbours, and to about 0.03 electron. A positive imbalance makes Vzz more positive, but uneven p orbitals, which aren't counted, often outweigh it.", "The gradient at Pd1, Pd2, Pd3 and Pt is what is left of large parts that cancel. In our repeats of gradients over 0.3 × 10²¹ V/m² that passed our other checks, our DFT code's and VASP's sizes differed by over a quarter at 3 of 36 sites of Pd.", "At Pd1, Pd2, Pd3, Zn1 and Zn2, a coarser mesh of k-points may change the gradient by up to a quarter, or by 0.04 × 10²¹ V/m² where it is small.", "Where the asymmetry is near 1, Vzz's sign and axis say little."]}, "run_times": {"this_property": ["Our DFT code, r²SCAN single point with electric field gradients (8 atoms, 3,332 k-points): 2.3 min on 4 vCPUs (Intel Xeon).", "Our DFT code, r²SCAN single point with electric field gradients on a coarser k-mesh as a check (8 atoms, 1,680 k-points): 39 s on 4 vCPUs (Intel Xeon).", "Our DFT code, r²SCAN single point (8 atoms, 792 k-points): 41 s on 4 vCPUs (AMD EPYC).", "Together these used 15 vCPU-minutes."]}}